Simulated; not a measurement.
{"material": "amorphous SiO₂/largely crystalline HfO₂ with an oxide layer of 75% Pr and 25% Sc", "family": "dipole layers between amorphous silica and largely crystalline hafnia", "design": {"dopant": "Pr", "codopant": "Sc", "share": 25}, "added_cations_1e14_per_cm2": {"Pr": 5.44, "Sc": 1.81}, "method": "Learned potentials made this structure. NEP89 quenched the two films, and PET-MAD relaxed them, and then, with every mass set to 25 u, melted the middle of the stack at 5000 K, held it at 3200 K for 4.5 ps, cooled it to 1400 K in 9 ps and then to 100 K, and relaxed it. r²SCAN in our DFT code at 500 eV (PAW, Γ point, dipole correction) then relaxed it for up to 12 steps, towards 0.12 eV/Å. Atoms tagged 0 stayed where the potentials put them, and those tagged 2 moved as one body. The undoped stacks' and crystalline oxides' values were calculated beforehand in our DFT code, with the same PAW files. A threshold shift is the vacuum step of a blank, which is the same stack with a layer of HfO₂, less this stack's. The learned potential is poor for open 4f shells, so it melted La in place of Pr, and only the DFT relaxation tells the two apart. There Pr is trivalent, with its 4f electrons held in the core, so their levels are left out of the gap.", "check_against_measurements": "This method missed its check: for six elements, differences between mean shifts were 0.32 V off, where 0.25 was allowed and predicting no change gives 0.44. That supports a large change's direction, and not its size. The other quantities are unchecked. No measured shift was compared for Pr. Measured with Sc alone, in other stacks: −0.05 V for a whole film of its oxide, with fixed charge taken out (Adachi et al., ECS Transactions 11(4), 157, 2007).", "limits": "There is no silicon channel, gate metal or fixed charge, and the layer was put at the interface by hand. The potentials have no explicit long-range electrostatics. PET-MAD's energies favour large dipoles more than r²SCAN's do, so it probably exaggerates differences between layers. The slab's free faces can set its gap. The melt's height is fixed by an assumed volume for each oxide, which the added thickness mostly repeats.", "note": "This is one small glass. Its step scatters from glass to glass by 0.6 to 1.2 V, depending on the layer, so only the mean of many is a prediction. A state's shares are as our DFT code divides it among the atoms, and another division would give other shares.", "caution": "Some of these results are doubtful; see the notes after them.", "zero_of_the_shifts": "The blank only adds HfO₂ to HfO₂, which should shift nothing, yet its vacuum step lies 0.26 ± 0.05 V from that of the stack with no layer, for an unknown cause. So the zero of these shifts is unsure by about that much, and those from the blank were mostly more negative than the measured ones.", "threshold_shift_of_all_cells_V": {"mean": -0.651, "standard_error": 0.072, "cells": 128, "mean_from_the_stack_with_no_layer": -0.387}, "r2SCAN": {"vacuum_step_hafnia_less_silica_eV": -0.575, "slab_gap_eV": 4.179, "highest_filled_state_shares": {"O": 0.95, "Si": 0.0, "Hf": 0.04, "Sc": 0.0, "Pr": 0.0}, "lowest_empty_state_shares": {"O": 0.39, "Si": 0.03, "Hf": 0.07, "Sc": 0.33, "Pr": 0.18}, "threshold_shift_V": -0.595, "largest_force_left_eV_per_angstrom": 0.088, "dopants": {"Pr": {"effective_coordination_number": 6.0, "oxygen_bond_angstrom": 2.464, "share_of_its_oxygens_on_Si": 0.64, "share_of_its_oxygens_on_Hf": 0.46}, "Sc": {"effective_coordination_number": 4.65, "oxygen_bond_angstrom": 2.059, "share_of_its_oxygens_on_Si": 0.7, "share_of_its_oxygens_on_Hf": 0.4}}, "Si_O_Si_bridges": 39, "oxygens_on_one_Si": 19, "O_O_bonds": 0}, "structure_from_the_learned_potentials": {"cell_angstrom": [10.5, 10.5, 29.0], "elements": "O O O O O Si Si O O O O O O O Si O O Si O O O Si Si Si Si O O Si O O O Si O Si O O O O O O O Si O O O Si O Si O O Si Si O O Si O Si O O Si Si O O O Si O Si O O Si O Si Hf Hf Hf Hf Hf O O O O Hf O O Hf O Hf Hf Hf O O O O Hf O Hf O O O O O O O O O O O O O O O Hf Hf O Hf O Hf O O O Hf O Hf O O O O Hf O Hf O Hf Hf Hf O O O O O O O O O Hf Sc O O O O Pr O O O O O Pr Sc O O Pr Pr Pr Pr O", "tags": "11101111001111100001111010001011000001101101100001000001001011000110000121212121212221212211122211122221221121121221221211112211111121221221221111111111111111111111", "positions_angstrom": [[2.68, 8.447, 15.244], [1.887, 7.476, 10.304], [2.254, 4.429, 9.867], [6.349, 4.383, 5.628], [3.911, 3.136, 11.723], [3.783, 7.078, 14.928], [0.429, 2.906, 12.463], [3.256, 6.269, 16.343], [3.03, 7.819, 5.98], [0.044, 4.913, 8.358], [10.412, 0.452, 9.689], [6.612, 3.205, 12.5], [8.072, 0.373, 10.559], [7.916, 5.793, 11.33], [1.192, 8.49, 14.579], [4.617, 9.996, 6.149], [5.6, 1.878, 5.634], [1.66, 4.864, 8.415], [2.139, 3.711, 7.382], [0.216, 7.2, 14.935], [9.455, 8.551, 9.864], [5.488, 3.418, 11.396], [2.444, 8.778, 9.355], [7.954, 4.515, 5.892], [6.415, 6.183, 10.736], [3.749, 8.804, 8.329], [10.024, 2.492, 7.314], [2.183, 3.877, 5.762], [5.913, 2.546, 10.09], [4.959, 3.397, 7.708], [8.955, 3.063, 20.152], [8.259, 4.912, 15.702], [3.728, 3.622, 5.332], [8.817, 10.15, 6.028], [9.662, 0.844, 5.297], [1.021, 2.878, 5.166], [1.15, 9.013, 8.327], [0.776, 2.604, 13.994], [6.452, 6.423, 9.136], [2.187, 6.271, 7.82], [8.01, 5.296, 14.093], [2.785, 3.013, 10.553], [5.723, 0.973, 8.107], [6.976, 8.87, 9.32], [2.948, 9.731, 10.537], [6.803, 7.678, 8.179], [1.872, 5.429, 5.353], [10.202, 9.527, 8.811], [5.679, 7.827, 7.01], [2.865, 6.351, 13.752], [5.149, 3.364, 6.08], [10.038, 2.383, 5.686], [9.385, 9.998, 7.53], [8.171, 4.303, 7.508], [5.798, 0.552, 6.525], [3.449, 2.086, 9.388], [9.48, 3.697, 8.256], [8.848, 3.365, 5.146], [9.578, 2.029, 11.956], [4.233, 8.568, 6.815], [8.023, 9.234, 10.534], [9.115, 2.879, 9.638], [7.244, 10.468, 6.145], [8.555, 5.945, 5.376], [9.135, 7.288, 6.095], [5.4, 4.957, 10.923], [4.983, 2.22, 8.821], [8.223, 7.359, 7.454], [0.26, 7.228, 6.273], [1.817, 6.752, 6.308], [8.934, 8.699, 5.294], [9.321, 1.423, 10.419], [0.884, 1.352, 23.418], [5.088, 4.901, 19.849], [3.479, 3.102, 22.333], [10.456, 8.332, 19.719], [8.727, 6.602, 22.31], [6.23, 3.148, 19.924], [2.362, 4.851, 22.037], [6.256, 5.024, 18.124], [7.607, 4.853, 22.025], [2.522, 3.082, 18.317], [4.849, 3.106, 23.806], [7.292, 10.097, 23.843], [6.144, 1.351, 23.429], [8.84, 4.836, 18.335], [3.48, 6.604, 22.33], [7.606, 3.134, 18.481], [8.725, 10.102, 22.309], [2.036, 3.1, 23.854], [5.236, 6.021, 15.045], [1.021, 6.566, 19.901], [0.984, 8.0, 17.788], [6.144, 4.852, 23.426], [10.094, 3.102, 23.785], [0.888, 4.85, 23.42], [5.776, 7.348, 11.664], [9.019, 1.562, 18.077], [3.308, 3.531, 16.217], [4.889, 1.358, 21.847], [4.889, 8.352, 21.846], [7.293, 6.602, 23.84], [2.034, 6.603, 23.846], [9.65, 4.066, 15.74], [7.608, 8.352, 22.022], [10.136, 1.356, 21.828], [3.723, 8.21, 18.213], [1.01, 3.067, 19.774], [10.137, 8.356, 21.83], [6.522, 1.358, 18.13], [3.775, 10.11, 20.181], [6.145, 8.35, 23.424], [7.646, 6.63, 18.578], [7.292, 3.103, 23.842], [0.888, 8.353, 23.417], [3.745, 1.454, 18.156], [3.477, 10.105, 22.329], [4.848, 10.105, 23.801], [8.525, 9.92, 16.427], [2.033, 10.103, 23.85], [4.9, 4.711, 16.497], [8.99, 6.583, 20.188], [5.045, 1.304, 19.706], [6.251, 10.116, 19.92], [10.095, 6.603, 23.784], [4.848, 6.604, 23.806], [1.243, 4.863, 17.904], [5.072, 8.425, 19.72], [8.993, 8.261, 18.351], [2.481, 6.579, 18.416], [3.683, 6.568, 20.184], [10.364, 4.824, 19.659], [8.725, 3.103, 22.31], [10.356, 1.37, 19.627], [2.361, 1.355, 22.035], [10.136, 4.851, 21.832], [1.106, 1.666, 17.543], [2.363, 8.356, 22.036], [4.887, 4.857, 21.847], [3.79, 4.842, 18.301], [10.092, 10.108, 23.783], [7.608, 1.352, 22.031], [8.958, 10.191, 20.074], [7.669, 10.123, 18.393], [9.714, 8.259, 16.475], [8.205, 6.477, 16.352], [3.69, 3.11, 20.164], [1.174, 8.579, 12.949], [1.492, 2.449, 11.325], [10.5, 7.065, 11.643], [6.239, 6.639, 20.047], [0.512, 9.725, 15.439], [0.936, 10.125, 19.471], [6.518, 8.366, 18.145], [8.181, 8.576, 11.993], [2.454, 10.033, 17.604], [8.305, 4.196, 12.472], [7.052, 3.881, 16.193], [10.428, 4.486, 12.338], [1.411, 4.808, 15.265], [9.966, 1.414, 15.879], [3.533, 8.202, 12.099], [6.887, 7.422, 13.807], [4.817, 8.215, 14.159]]}, "structure_after_r2SCAN": {"cell_angstrom": [10.5, 10.5, 29.0], "elements": "O O O O O Si Si O O O O O O O Si O O Si O O O Si Si Si Si O O Si O O O Si O Si O O O O O O O Si O O O Si O Si O O Si Si O O Si O Si O O Si Si O O O Si O Si O O Si O Si Hf Hf Hf Hf Hf O O O O Hf O O Hf O Hf Hf Hf O O O O Hf O Hf O O O O O O O O O O O O O O O Hf Hf O Hf O Hf O O O Hf O Hf O O O O Hf O Hf O Hf Hf Hf O O O O O O O O O Hf Sc O O O O Pr O O O O O Pr Sc O O Pr Pr Pr Pr O", "tags": "11101111001111100001111010001011000001101101100001000001001011000110000121212121212221212211122211122221221121121221221211112211111121221221221111111111111111111111", "positions_angstrom": [[2.451, 8.494, 15.055], [1.984, 7.522, 10.271], [2.28, 4.439, 9.854], [6.349, 4.383, 5.628], [3.91, 3.119, 11.711], [3.554, 7.152, 14.618], [0.423, 2.889, 12.371], [2.962, 6.23, 15.916], [3.03, 7.819, 5.98], [0.044, 4.913, 8.358], [10.397, 0.467, 9.661], [6.651, 3.145, 12.456], [8.058, 0.357, 10.56], [7.966, 5.751, 11.044], [1.049, 8.649, 14.262], [4.617, 9.996, 6.149], [5.6, 1.878, 5.634], [1.66, 4.864, 8.415], [2.139, 3.711, 7.382], [0.008, 7.341, 14.37], [9.476, 8.558, 9.885], [5.494, 3.404, 11.397], [2.44, 8.836, 9.327], [7.954, 4.515, 5.892], [6.418, 6.172, 10.671], [3.749, 8.804, 8.329], [10.024, 2.492, 7.314], [2.183, 3.877, 5.762], [5.907, 2.543, 10.08], [4.959, 3.397, 7.708], [8.607, 3.047, 19.619], [7.997, 4.911, 15.29], [3.728, 3.622, 5.332], [8.817, 10.15, 6.028], [9.662, 0.844, 5.297], [1.021, 2.878, 5.166], [1.15, 9.013, 8.327], [0.781, 2.554, 13.886], [6.337, 6.423, 9.071], [2.187, 6.271, 7.82], [7.764, 5.419, 13.727], [2.798, 3.012, 10.524], [5.723, 0.973, 8.107], [7.007, 8.856, 9.317], [2.897, 9.89, 10.423], [6.803, 7.678, 8.179], [1.872, 5.429, 5.353], [10.202, 9.527, 8.811], [5.679, 7.827, 7.01], [2.642, 6.556, 13.346], [5.149, 3.364, 6.08], [10.038, 2.383, 5.686], [9.385, 9.998, 7.53], [8.171, 4.303, 7.508], [5.798, 0.552, 6.525], [3.448, 2.089, 9.358], [9.48, 3.697, 8.256], [8.848, 3.365, 5.146], [9.557, 2.03, 11.918], [4.233, 8.568, 6.815], [8.038, 9.212, 10.549], [9.091, 2.883, 9.632], [7.244, 10.468, 6.145], [8.555, 5.945, 5.376], [9.135, 7.288, 6.095], [5.421, 4.945, 10.944], [4.982, 2.219, 8.816], [8.223, 7.359, 7.454], [0.26, 7.228, 6.273], [1.817, 6.752, 6.308], [8.934, 8.699, 5.294], [9.292, 1.41, 10.387], [0.521, 1.344, 22.899], [4.77, 4.906, 19.349], [3.116, 3.095, 21.814], [10.127, 8.309, 19.236], [8.364, 6.594, 21.791], [5.887, 3.149, 19.384], [1.999, 4.843, 21.519], [5.924, 5.073, 17.623], [7.244, 4.845, 21.507], [2.194, 3.06, 17.853], [4.486, 3.099, 23.288], [6.929, 10.089, 23.324], [5.781, 1.343, 22.911], [8.517, 4.823, 17.801], [3.117, 6.596, 21.812], [7.273, 3.11, 17.955], [8.362, 10.094, 21.79], [1.673, 3.092, 23.336], [4.973, 6.065, 14.663], [0.692, 6.534, 19.426], [0.655, 7.962, 17.328], [5.781, 4.844, 22.908], [9.731, 3.094, 23.266], [0.525, 4.842, 22.901], [5.804, 7.363, 11.587], [8.666, 1.514, 17.551], [2.998, 3.53, 15.726], [4.526, 1.351, 21.329], [4.526, 8.345, 21.328], [6.93, 6.595, 23.322], [1.672, 6.595, 23.328], [9.36, 4.022, 15.218], [7.245, 8.344, 21.504], [9.773, 1.348, 21.31], [3.409, 8.172, 17.728], [0.664, 3.078, 19.294], [9.774, 8.348, 21.311], [6.18, 1.352, 17.604], [3.429, 10.106, 19.638], [5.782, 8.342, 22.906], [7.318, 6.642, 18.096], [6.929, 3.096, 23.324], [0.525, 8.346, 22.899], [3.426, 1.46, 17.636], [3.114, 10.098, 21.811], [4.485, 10.098, 23.283], [8.179, 9.823, 15.85], [1.67, 10.095, 23.332], [4.588, 4.685, 16.026], [8.66, 6.572, 19.67], [4.711, 1.3, 19.185], [5.917, 10.106, 19.382], [9.732, 6.596, 23.266], [4.485, 6.596, 23.288], [0.914, 4.856, 17.382], [4.748, 8.414, 19.212], [8.665, 8.294, 17.868], [2.168, 6.565, 17.955], [3.352, 6.551, 19.685], [10.025, 4.812, 19.154], [8.362, 3.095, 21.791], [10.01, 1.363, 19.122], [1.998, 1.347, 21.516], [9.773, 4.843, 21.313], [0.759, 1.651, 17.13], [2.0, 8.348, 21.518], [4.524, 4.849, 21.328], [3.459, 4.805, 17.826], [9.729, 10.1, 23.265], [7.245, 1.344, 21.513], [8.598, 10.212, 19.564], [7.331, 10.116, 17.872], [9.464, 8.277, 16.034], [7.964, 6.5, 15.916], [3.345, 3.084, 19.659], [1.179, 8.91, 12.682], [1.473, 2.439, 11.234], [10.601, 7.126, 11.694], [5.916, 6.648, 19.567], [0.317, 9.803, 15.174], [0.582, 10.104, 19.002], [6.191, 8.343, 17.614], [8.17, 8.585, 12.016], [2.125, 10.029, 17.197], [8.294, 4.225, 12.254], [6.794, 3.874, 15.756], [10.467, 4.485, 12.312], [1.156, 4.81, 14.89], [9.692, 1.407, 15.429], [3.589, 8.328, 11.909], [6.759, 7.606, 13.811], [4.615, 8.35, 14.033]]}, "notes_on_the_results": {"known_limit": "Where our DFT code holds a lanthanide's 4f shell in the core, it uses pslibrary's PAW files with an added f projector. That projector was set by agreement with VASP, so a repeat in VASP isn't wholly independent. "}, "run_times": ["melt and quench of 2 cells with the learned potential PET-MAD, 64 runs (164 atoms): 2,229 to 6,141 s each on 4 vCPUs (AMD EPYC, Intel Xeon).", "r²SCAN relaxation in our DFT code, 128 runs (164 atoms): 141 to 1,591 s each on 16 vCPUs (AMD EPYC, Intel Xeon).", "HSE06 single point in our DFT code, 4 runs (164 atoms): 401 to 1,098 s each on 16 vCPUs (AMD EPYC, Intel Xeon)."]}